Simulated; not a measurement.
{"formula": "SrAu6Al3", "space_group": "P1", "property": "orbital make-up of the electronic states", "method": {"name": "r²SCAN, with Löwdin's projections of the states", "program": "our DFT code", "known_error": "In our tests on 61 crystals, our DFT code and VASP agreed within 0.05 eV on a centre and 1 point on a share nine times in ten, but another choice of orbitals often changes a share by 10 to 60% of itself, and typically moves a centre by 0.1 eV, or by 0.3 for an early metal's d and 0.7 for a metal's p."}, "notes": ["Our DFT code projects the states on free atoms' orbitals, made orthogonal by Löwdin's method, and our own script averages over energy, so counts and shares are approximate.", "A shell's centre is the mean energy of the middle 80% of its filled states, over all its element's atoms, and its marks are the means around their 10% and 90% points. Its count includes its share of the bonds, so a formally empty shell has one too.", "Energies are from the Fermi level, and states are counted down to −12 eV, or −17 for Al 3p. A shell may have gaps between its marks, so its centre is a mean and needn't be a level. Weight in a distant band can pull a mark far out, and the centre too.", "Densities of states are of both spins, and are converged to about 5%, except beside narrow peaks and in dips. Those at the Fermi level are averaged over about 0.1 eV, so beside a steep edge they take in its tail.", "The rest of the states lies in shells that aren't named, such as most elements' outer s, or in no orbital, as between the atoms. Most metals' empty p shells aren't projected on, so their neighbours' counts and shares take in part of that weight.", "The empty d shell of Sr is projected on for the shares, and not for the counts.", "The d shell of Sr is wide enough to take in part of the neighbours' states, so its weight at the Fermi level can be too high.", "These states are calculated without spin–orbit coupling, which would split Au 5d."], "values": {"filled_shells": {"Au 5d": {"electrons_per_atom": 9.7, "centre_eV": -4.99, "lower_mark_eV": -6.4, "upper_mark_eV": -3.5}, "Al 3p": {"electrons_per_atom": 2.4, "centre_eV": -3.7, "lower_mark_eV": -7.2, "upper_mark_eV": -0.5}}, "states_at_the_fermi_level_per_eV_per_atom": 0.3, "mean_states_per_eV_per_atom_in_ranges_from_the_fermi_level": {"−1.5 to 0 eV": 0.32, "−0.3 to 0 eV": 0.32, "0 to 0.3 eV": 0.29, "0 to 1.5 eV": 0.3}, "shares_at_the_fermi_level_percent": {"Al 3p": 40, "Au 5d": 13, "Sr 4d": 12, "the rest": 35}, "states_at_the_fermi_level_per_eV_per_atom_of_its_element": {"Sr 4d": 0.35, "Au 5d": 0.066, "Al 3p": 0.4}}, "structure": {"cell": {"a": 6.078, "b": 6.161, "c": 6.179, "alpha": 70.83, "beta": 74.22, "gamma": 70.31}, "sites": [["Sr", "1a", 0, 0, 0], ["Au", "1a", 0.467, 0.2589, 0.8136], ["Au", "1a", 0.4762, 0.9765, 0.2821], ["Au", "1a", 0.522, 0.5679, 0.0687], ["Au", "1a", 0.7819, 0.5231, 0.4574], ["Au", "1a", 0.9801, 0.5579, 0.8244], ["Au", "1a", 0.9868, 0.0359, 0.4969], ["Al", "1a", 0.1744, 0.3841, 0.1918], ["Al", "1a", 0.3056, 0.6102, 0.4741], ["Al", "1a", 0.6108, 0.8867, 0.6687]], "relaxed_in": "r²SCAN", "starting_structure": "a calculated one from the Alexandria database"}, "ground_state": {"method": "r²SCAN", "program": "our DFT code", "energy_above_hull_meV_per_atom": 74, "magnetic_order": "none"}, "notes_on_the_results": {"notes": ["Within 1.5 eV of the Fermi level the density of states, per eV and atom and averaged over about 0.1 eV, is highest (0.38) at −0.35 eV. Within 1.5 eV of the Fermi level it is lowest (0.24) at the lower end of that range."]}, "run_times": {"this_property": ["Our DFT code, r²SCAN single point with density of states, 2 runs (10 atoms, 294 k-points, 12×12×12 k-mesh for the density of states): 2.0 to 2.8 min each on 16 vCPUs (AMD EPYC).", "Of these, the runs added for the analysis of the shells (methods run: r²SCAN) used 45 vCPU-minutes.", "Of these, the runs added for the analysis of the Fermi level (methods run: r²SCAN) used 33 vCPU-minutes.", "A calculation may also rest on runs that weren't added for it."]}}